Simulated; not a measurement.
{"title": "On GaF₃(01-12) at its fivefold site, AlCl(CH₃)₂ hands one Cl to one Ga atom that has 2 already, and leaves with one of the surface's halogen atoms", "sort": "barrier of a ligand exchange", "process": "A model of a step in thermal atomic layer etching. Materials and reagents are varied systematically, so this pair needn't be a known or workable etch.", "equation": "F* + AlCl(CH₃)₂ → Cl* + AlF(CH₃)₂", "notation": "A star marks what is bound to the surface. Each gas is the one written molecule, though some would condense or form dimers, as those of Al and Ga do strongly.", "surface": "GaF₃(01-12) at its fivefold site. The reacting atom is one of the top Ga atoms, chosen for its low coordination. Before any exchange it has 5 F as neighbours, of which no F is terminal. Only paths that hand the ligand to that atom were searched. It already carries 2 Cl in place of as many of the surface's F, in the lowest form that a search with the potential and DFT's relaxations found. That state may be metastable, since the learned potential met a form 0.73 eV below its own lowest, in which a ligand was no longer bonded to the reacting atom, and which DFT didn't calculate.", "series": [{"series": "On fluorides and fluorinated surfaces, AlCl(CH₃)₂ hands one Cl to a metal atom that has 2 already, and leaves with one of the surface's halogen atoms", "what_changes": "the surface", "here": "GaF₃(01-12) at its fivefold site"}, {"series": "On GaF₃(01-12) at its fivefold site, a reagent hands one Cl to one Ga atom that has 2 already, and leaves with one of the surface's halogen atoms", "what_changes": "the reagent", "here": "AlCl(CH₃)₂"}, {"series": "On GaF₃(01-12) at its fivefold site, AlCl(CH₃)₂ hands one Cl after another to one Ga atom", "what_changes": "the number that the atom has already", "here": 2}], "method": {"slab": "The slab was cut from the crystal, at r²SCAN+rVV10's lattice, as a stoichiometric and nonpolar one whose ending the learned potential PET-MAD chose. Both its sides were relaxed in r²SCAN+rVV10 before its lowest atoms were held. For this record DFT relaxed all but the 56 held atoms of the slab's 192 (Ga₄₈Cl₂F₁₄₂), in a periodic cell of 14.21 by 14.21 Å at 86° (2.01 nm²) that is 27.5 Å high.", "dft": "Plane-wave PAW DFT, with a cutoff of 570 eV (around which the plane waves fade out), the Γ point alone, Gaussian smearing of 0.02 eV and a dipole correction. Each gas is one molecule in a box, at the same cutoff. Structures were converged on r²SCAN+rVV10's own forces, to 0.03 eV/Å unless a doubt says otherwise, by our optimiser, in which a learned potential only chooses the next point. Each energy is then a single point with a search for lower electronic states, magnetic ones included. The values in HSE06-D3(BJ), rev-vdW-DF2, RPBE and ωB97M-V are such single points on r²SCAN+rVV10's structures, and not those methods' own minima or saddles. RPBE has no dispersion term, so can put a state that dispersion binds, as it does a large adsorbed molecule, far too high.", "search": "Paths were searched with the potential PET-MAD (PET-MAD-S 1.6, learned from r²SCAN without spin), with D3(BJ) added. From 16 choices of reacting atoms it relaxed 270 poses with the bonds half made, tried to climb from 51 of them to saddles, and drove the bonds from 52 other starts, and found 7 paths, repeats included. The choices were of these sorts: Al goes to a terminal F that isn't bonded to that Ga atom; Al goes to a bridging F of the same Ga atom; Al goes to a bridging F that isn't bonded to that Ga atom. 5 of the lowest paths were then tried in DFT. The record gives one that runs downhill from the gas if there is one, and otherwise the lowest, preferring those without side reactions. A lower path, or another reaction altogether, may exist. Any barrier between the gas and the path's start wasn't searched for in DFT. Where a path's products lie above its saddle, it was ranked mostly by their energy in the potential.", "zero_point_terms": "They are harmonic, from the vibrations of 19 atoms at and around the reacting bonds, with all the others held.", "warnings": "The optimiser's points go through the program's interface for dynamics, which can warn of a trajectory's energy whenever the search jumps to an unrelated structure. A real change of electronic state at a given structure shows against its single point, and is then listed as a doubt."}, "known_errors": ["This sort missed our check against the temperatures at which chlorosilanes begin to exchange Cl for F on fluoride powders, which tests only an order. Over 14 cases, the path's highest point over the free reagent in r²SCAN+rVV10 put 16 of 22 like pairs (73%) in the measured order, where the mark was 75% and chance gives 50%. No other reagent or sort of surface was tested. Si(CH₃)₄, which doesn't react, lay above SiCl₄ on 5 of the 5 fluorides that have both values, where the mark was 5 of 6. No single step's measured barrier was found.", "A search with twice the effort and another seed led DFT to a highest saddle or a product over 0.1 eV lower in 8 of 28 repeated cases (by up to 1.19 eV), and to another sort of outcome in 3. On bare oxides alone, it found a lower one in 4 of 7. A finer k-mesh changed 14 cases' energies by 0.003 eV on average (0.4% of their mean size), and by at most 0.01.", "Molecules and crystals passed our check of the changes between like cases, against measured or tabulated enthalpies, which include the vibrations that these energies lack. r²SCAN+rVV10's mean errors, with their shares of the enthalpies' mean size, were 0.17 eV (5%) for 19 sublimations of halides, 0.10 eV (9%) for 13 gaseous dimers and adducts, 0.31 eV (33%) for 9 gas reactions that each exchange two to four F for Cl (half of it from InF₃ alone) and 0.33 eV (35%) for 4 reactions that form gaseous acetylacetonates. In the first two groups its values mostly lie above the enthalpies. On r²SCAN+rVV10's structures the four shares were 4, 8, 50 and 52% in HSE06-D3(BJ); 11, 10, 39 and 46% in rev-vdW-DF2; 43, 42, 41 and 53% in RPBE; 4, 5, 35 and 24% in ωB97M-V.", "Energies are electronic ones, extrapolated to no smearing, with no zero-point, thermal or entropy terms and no spin–orbit coupling. They hold for this slab and coverage, and the slab's size wasn't varied for this case.", "No deeper bound state was searched for in this case."], "doubts": ["Some of these results are doubtful; see the notes after them."], "reacting_bonds": {"site_and_mechanism": "Al goes to a terminal F that isn't bonded to that Ga atom", "bonds_to_form": ["Cl194–Ga44", "Al193–F181"], "bonds_to_break": ["Al193–Cl194"]}, "outcome": "No saddle was found on this path, and the barrier is unknown. A rough scan of the bonds' lengths rose 0.34 eV above both the path's start and the products apart.", "values": [{"quantity": "barrier", "definition": "No saddle was found, in r²SCAN+rVV10. The other methods didn't test that.", "eV": null}, {"quantity": "adsorption energy", "definition": "The energy of the adsorbed complex less that of the reactants apart. It's negative where the gas binds. That state is a chemically bound adduct, with Al193–F181 formed. Only places near the reacting sites were searched.", "eV": {"r²SCAN+rVV10": -2.36, "HSE06-D3(BJ)": -2.23, "rev-vdW-DF2": -2.01, "RPBE": -0.97, "ωB97M-V": -2.31}, "agreement": "The slab's 4 methods with dispersion agree on the sign, and span 0.35 eV, or 15% of r²SCAN+rVV10's value. RPBE, without dispersion, has the same sign as r²SCAN+rVV10.", "zero_point_term_to_add_eV": {"r²SCAN+rVV10": 0.07}}, {"quantity": "reaction energy, with further reactions", "definition": "The energy of the products apart less that of the reactants apart. It's negative where the step releases energy. The surface after was relaxed from this path's end, and may not be in its lowest form. It isn't that of the equation as written, since other bonds have changed too (in the surface after the step, Ga44–Cl191 parted).", "eV": {"r²SCAN+rVV10": -0.5, "HSE06-D3(BJ)": -0.54, "rev-vdW-DF2": -0.54, "RPBE": -0.45, "ωB97M-V": -0.59}, "agreement": "The slab's 4 methods with dispersion agree on the sign, and span 0.09 eV, or 18% of r²SCAN+rVV10's value. RPBE, without dispersion, has the same sign as r²SCAN+rVV10.", "zero_point_term_to_add_eV": {"r²SCAN+rVV10": -0.01}}], "notes": ["Once the gas had left, the ligand moved to another atom, from Ga44 to Ga45.", "DFT also converged a saddle of a proposed path, at -2.37 eV from the reactants apart, which isn't on the path that is given."], "states": {"about": "All of these are r²SCAN+rVV10's, unless a key names another method. An atom's number is its place in the cell, and a bonded neighbour is any atom within about 1.3 times the sum of the covalent radii, which at a saddle can be a mere contact. Energies count from the surface before the step, with any arriving gas far away. A slab's gap and edges are those of the whole thin slab at its k-points, surface states and underside included, so they aren't the material's own. Where a molecule has no bound empty level, its LUMO is a state of its box. The dipole is the whole cell's, and is positive where its positive end is on top.", "in_order": [{"state": "the surface before the step", "is": "a minimum", "bonded_neighbours_Å": {"Ga44": "F171 1.88, F170 1.89, F174 1.91, F172 1.91, Cl192 2.26, Cl191 2.58", "F181": "Ga45 1.74"}, "bader_charges_e": {"Ga44": 2.07, "F181": -0.72}, "gap_eV": {"r²SCAN+rVV10": 4.0, "HSE06-D3(BJ)": 5.22}, "band_edges_from_the_vacuum_eV": {"r²SCAN+rVV10": {"highest_filled": -9.48, "lowest_empty": -5.48}, "HSE06-D3(BJ)": {"highest_filled": -10.32, "lowest_empty": -5.11}}, "dipole_e_Å": 0.35}, {"state": "the arriving gas", "is": "a molecule of AlC₂H₆Cl", "lengths_Å": {"Al193–Cl194": 2.11}, "bonded_neighbours_Å": {"Al193": "C199 1.94, C195 1.94, Cl194 2.11", "Cl194": "Al193 2.11"}, "bader_charges_e": {"Al193": 2.36, "Cl194": -0.85}, "homo_lumo_gap_eV": {"r²SCAN+rVV10": 5.82, "HSE06-D3(BJ)": 6.49}}, {"state": "the adsorbed complex", "is": "a minimum off the path, the lowest that was found with the gas whole, which may lie at another site", "energy_eV": -2.36, "lengths_Å": {"Al193–Cl194": 2.34, "Al193–F181": 1.82, "Cl194–Ga16": 2.29}, "bonded_neighbours_Å": {"Ga16": "F99 1.88, F101 1.89, F102 1.89, F100 1.93, F98 1.93, Cl194 2.29", "F181": "Al193 1.82, Ga45 1.86", "Al193": "F181 1.82, C195 1.93, C199 1.94, Cl194 2.34", "Cl194": "Ga16 2.29, Al193 2.34"}, "bader_charges_e": {"Ga16": 2.16, "F181": -0.84, "Al193": 2.42, "Cl194": -0.69, "sum over the atoms from the gas": 0.24}, "gap_eV": {"r²SCAN+rVV10": 2.09, "HSE06-D3(BJ)": 3.09}, "dipole_e_Å": 0.76, "other_bonds_since_the_reactants": "Ga16–Cl194 formed"}, {"state": "the path's start", "is": "a minimum", "energy_eV": -2.2, "lengths_Å": {"Cl194–Ga44": 2.32, "Al193–F181": 1.81, "Al193–Cl194": 2.35}, "other_bonds_since_the_reactants": "Ga31–F176 formed, and Ga44–Cl191 parted"}, {"state": "the path's end", "is": "no minimum, but the point to which the atoms were dragged", "energy_eV": -0.17, "lengths_Å": {"Cl194–Ga44": 2.17, "Al193–F181": 1.68, "Al193–Cl194": 3.87}, "other_bonds_since_the_reactants": "Ga31–F176 formed, and Ga44–Cl191 and Ga45–F181 parted"}, {"state": "the surface after the step", "is": "a minimum", "lengths_Å": {"Cl194–Ga44": 4.03}, "bonded_neighbours_Å": {"Ga44": "F172 1.83, F170 1.84, F171 1.85, F174 1.86, Cl192 2.31", "Cl194": "Ga45 2.14"}, "bader_charges_e": {"Ga44": 2.12, "Cl194": -0.57}, "gap_eV": {"r²SCAN+rVV10": 3.27, "HSE06-D3(BJ)": 4.32}, "band_edges_from_the_vacuum_eV": {"r²SCAN+rVV10": {"highest_filled": -8.68, "lowest_empty": -5.41}, "HSE06-D3(BJ)": {"highest_filled": -9.35, "lowest_empty": -5.04}}, "dipole_e_Å": 0.45, "other_bonds_since_the_reactants": "Ga31–F176 and Ga45–Cl194 formed, and Ga44–Cl191 parted"}, {"state": "the leaving gas", "is": "a molecule of AlC₂H₆F", "lengths_Å": {"Al193–F181": 1.66}, "bonded_neighbours_Å": {"F181": "Al193 1.66", "Al193": "F181 1.66, C195 1.94, C199 1.94"}, "bader_charges_e": {"F181": -0.89, "Al193": 2.41}, "homo_lumo_gap_eV": {"r²SCAN+rVV10": 6.16, "HSE06-D3(BJ)": 6.69}}]}, "structures": {"about": "Positions in Å of the reacting groups and the atoms that hold them, with the vacuum along +z. The minima and saddles are r²SCAN+rVV10's. The slab is periodic in its plane, so two bonded atoms may be printed a cell apart.", "the path's start": "Ga44 1.31 7.75 15.07; Ga45 1.00 4.14 15.02; F170 3.08 8.08 14.54; F171 0.99 9.55 15.42; F172 0.71 8.02 13.26; F174 1.41 5.91 14.57; F181 0.73 4.57 16.82; Cl192 -0.88 7.42 16.17; Al193 1.60 5.27 18.25; Cl194 2.03 7.34 17.23; C195 0.24 5.59 19.59; H196 -0.12 4.65 20.01; H197 0.63 6.18 20.42; H198 -0.62 6.12 19.18; C199 3.33 4.40 18.43; H200 4.11 4.90 17.84; H201 3.67 4.41 19.47; H202 3.30 3.35 18.11", "the surface after the step": "Ga44 1.14 7.79 14.80; Ga45 1.01 4.18 15.21; F170 2.96 8.03 14.60; F171 1.03 9.52 15.44; F172 0.59 8.14 13.08; F174 1.44 5.96 14.56; Cl192 -0.71 7.39 16.12; Cl194 0.78 4.64 17.29"}, "notes_on_the_results": {"doubts": ["By the path's start, Ga31–F176 formed, and Ga44–Cl191 parted too. The equation doesn't show that, and the energies include it.", "Another proposed path, which might be lower, came to nothing in DFT. It reacted in another way first. ", "The path starts where Ga44–Cl191 parted already. No path up to there was converged, so a higher saddle may come first."]}, "run_times": ["search for low forms with the learned potential PET-MAD and D3(BJ), 3 runs (192 atoms): 2,351 to 3,330 s each on 16 vCPUs (AMD EPYC).", "r²SCAN+rVV10 relaxation, with the learned potential PET-MAD choosing the steps, 10 runs (192 to 202 atoms): 59 to 944 s each on 16 vCPUs (AMD EPYC, Intel Xeon, Intel Xeon Platinum 8488C).", "r²SCAN+rVV10 single point, with a search for lower electronic states, 12 runs (192 to 202 atoms): 105 to 299 s each on 16 vCPUs (AMD EPYC, AMD EPYC 9755, Intel Xeon 6975P-C).", "search for a molecule's low forms with the learned potential OrbMol-v2, 2 runs (10 atoms): 18 to 21 s each on 8 vCPUs (AMD EPYC).", "search for the step's paths with the learned potential PET-MAD and D3(BJ) (202 atoms): 22,245 s on 16 vCPUs (AMD EPYC).", "r²SCAN+rVV10 relaxation of a molecule in the DFT code, with the learned potential PET-MAD choosing the steps, 3 runs (10 atoms): 19 to 29 s each on 8 vCPUs (AMD EPYC, AMD EPYC 9755).", "r²SCAN+rVV10 single point of a molecule in the DFT code, with a search for lower electronic states, 5 runs (10 atoms): 26 to 55 s each on 8 vCPUs (AMD EPYC, AMD EPYC 9755).", "r²SCAN+rVV10 search for saddles and their ends in the DFT code, with the learned potential PET-MAD choosing the steps (202 atoms): 24,993 s on 16 vCPUs (Intel Xeon Platinum 8259CL).", "rev-vdW-DF2 single point of a molecule in the DFT code, with a search for lower electronic states, 4 runs (10 atoms): 18 to 37 s each on 8 vCPUs (AMD EPYC, AMD EPYC 9755).", "RPBE single point of a molecule in the DFT code, with a search for lower electronic states, 4 runs (10 atoms): 11 to 16 s each on 8 vCPUs (AMD EPYC, AMD EPYC 9755).", "HSE06-D3(BJ) single point of a molecule in the DFT code, with a search for lower electronic states, 4 runs (10 atoms): 29 to 37 s each on 8 vCPUs (AMD EPYC, AMD EPYC 9755).", "ωB97M-V single point of a molecule in the DFT code, with a search for lower electronic states, 2 runs (10 atoms): 50 to 129 s each on 8 vCPUs (AMD EPYC, AMD EPYC 9755).", "rev-vdW-DF2 single point, with a search for lower electronic states, 4 runs (192 atoms): 71 to 191 s each on 16 vCPUs (AMD EPYC, Intel Xeon).", "RPBE single point, with a search for lower electronic states, 4 runs (192 atoms): 50 to 219 s each on 16 vCPUs (AMD EPYC, Intel Xeon).", "HSE06-D3(BJ) single point, with a search for lower electronic states (192 atoms): 23 s on one H100.", "ωB97M-V single point, with a search for lower electronic states (192 atoms): 58 s on one H100.", "rev-vdW-DF2 single points on 2 structures in the DFT code, with a search for lower electronic states (202 atoms): 358 s on 16 vCPUs (Intel Xeon 6975P-C).", "RPBE single points on 2 structures in the DFT code, with a search for lower electronic states (202 atoms): 301 s on 16 vCPUs (AMD EPYC 9755).", "HSE06-D3(BJ) single points on 2 structures in the DFT code, with a search for lower electronic states (202 atoms): 47 s on one H100.", "ωB97M-V single points on 2 structures in the DFT code, with a search for lower electronic states (202 atoms): 127 s on one H100.", "r²SCAN+rVV10 force constants by finite differences in the DFT code, 3 runs (192 to 202 atoms): 1,890 to 4,823 s each on 16 vCPUs (AMD EPYC 9755, Intel Xeon, Intel Xeon 6975P-C).", "r²SCAN+rVV10 force constants by finite differences in the DFT code, 2 runs (10 atoms): 241 to 384 s each on 8 vCPUs (AMD EPYC, AMD EPYC 9755).", "HSE06-D3(BJ) single point, with a search for lower electronic states, 3 runs (192 atoms): 20 to 22 s each on one H200.", "ωB97M-V single point, with a search for lower electronic states, 3 runs (192 atoms): 57 to 58 s each on one H200.", "r²SCAN+rVV10 relaxation of a molecule in the DFT code, with the learned potential OrbMol-v2 choosing the steps, 2 runs (10 atoms): 19 to 28 s each on 16 vCPUs (AMD EPYC).", "a run of the DFT code that needed more memory, 2 runs (10 atoms): 33 to 49 s each on 8 vCPUs (AMD EPYC).", "ωB97M-V single point of a molecule in the DFT code, with a search for lower electronic states, 2 runs (10 atoms): 17 to 19 s each on one H200."]}